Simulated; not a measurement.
{"material": "Cd₀.₅₆₂₅Mg₀.₄₃₇₅Se₀.₅Te₀.₅/In₀.₃₇₅Ga₀.₆₂₅Sb on In₀.₃₇₅Ga₀.₆₂₅Sb(110)", "family": "junctions between semiconductors of different families", "design": {"substrate": "In0.375Ga0.625Sb", "face": "110", "first": "Cd0.5625Mg0.4375Se0.5Te0.5", "second": "In0.375Ga0.625Sb"}, "junction": "Cd₀.₅₆₂₅Mg₀.₄₃₇₅Se₀.₅Te₀.₅/In₀.₃₇₅Ga₀.₆₂₅Sb on In₀.₃₇₅Ga₀.₆₂₅Sb(110)", "substrate": "In0.375Ga0.625Sb", "face": "110", "method": "VASP. Each layer is strained to the substrate's lattice and relaxed in r²SCAN+rVV10. Its band edges are HSE06's, plus the shift that spin–orbit coupling gives the valence edge in r²SCAN. A superlattice of the two, relaxed in r²SCAN, lines them up. An alloy's conduction edge is the centre of its lowest unfolded valley. Its valence edge comes from the centre of its cell's three top levels, split again by the standard three-band formula, with its parents' calculated splitting under this strain and the cell's own strength of spin–orbit coupling.", "check_against_measurements": {"summary": "Against 14 measured junctions between families, the barrier for holes missed by 0.38 eV on average and by up to 0.75. Ten have germanium or its tin alloy as one side, six of them from one laboratory, and all ten steps came out too large in size. Only two join a III–V to a II–VI, and both came out about 0.2 eV too small. The other two, with silicon and copper chloride, came out 0.6 eV too small, and silicon-rich layers were left out of these rules after that was seen. Ten were measured on (001), where the offset depends on the interface's make-up, and all were calculated on (110). Barriers for electrons missed by 0.34 on average, their changes were no better than predicting none, and the gaps weren't scored.", "properties": {"barrier for holes": {"bar": "missed, with values 0.38 eV off on average against a bar of 0.34, though its error in a change is 0.17 where predicting no change has 0.49", "least_change_taken_as_resolved": "0.65 eV"}}, "failed": {"barrier for electrons": "an error in a change of 0.34 eV, against a bar of 0.17 and 0.33 for predicting no change"}}, "limits": "The atoms are at rest and the interfaces abrupt. Each layer is taken as coherent and uniform, whether or not it could be grown so. This method's gaps are mostly too small, by up to about 0.3 eV in cubic III–V compounds, 0.5 in cubic II–VI ones and 0.9 in ZnO, so it can close a narrow gap that is really open. Real interfaces between families mix and dope each other, which is left out. Against the centre of the top levels in cells of 256 atoms, in r²SCAN without spin–orbit coupling, an alloy's valence edge was mostly within 0.04 eV, but up to 0.12 too low in alloys of very unlike anions, whose highest, partly localised level lay up to 0.18 above it. The small cell also mixes the valleys, so the conduction edge can lie 0.3 eV above the cell's lowest level, and is then uncertain by about 0.1.", "definition": "A barrier is the step in energy that a carrier meets in passing from the first layer into the second, as the mean of the superlattice's two interfaces. For electrons it is the second layer's conduction edge less the first's, and for holes the first layer's valence edge less the second's.", "barriers_eV": {"HSE06": {"electrons": -0.269, "holes": -1.346}, "HSE06 with spin–orbit coupling": {"electrons": -0.269, "holes": -1.375}}, "alignment_as_calculated": "of type I, with both carriers in the second layer, though its smaller barrier is near enough to zero for the method's error to change the type", "first_layer": {"material": "Cd0.5625Mg0.4375Se0.5Te0.5", "cell": "one special quasirandom structure of 32 atoms", "unstrained_a_by_Vegards_law_A": 6.265, "mean_strain_in_plane_percent": 0.02, "strain_along_growth_axis_percent": -0.15, "mean_tensile_stress_in_plane_GPa": 0.1, "mean_bond_lengths_A": {"Cd–Se": 2.669, "Cd–Te": 2.812, "Mg–Se": 2.589, "Mg–Te": 2.776}, "band_gap_eV": {"HSE06": 2.1, "HSE06 with spin–orbit coupling": 1.904}, "HSE06_valleys_above_conduction_edge_eV": {"Γ": [0.0], "L": [1.26, 1.28, 1.28, 1.28], "X": [1.47, 1.47, 1.44], "Δ": [1.6, 1.6, 1.58]}, "splitting_of_top_two_valence_bands_from_its_parents_under_this_strain_eV": 0.001, "small_cells_own_highest_level_above_the_valence_edge_eV": 0.062, "structure_before_relaxing": {"cell_A": [[8.861, 0.0, 0.0], [0.0, 12.532, 0.0], [0.0, 0.0, 8.859]], "symbols": ["Cd", "Se", "Cd", "Te", "Mg", "Se", "Mg", "Te", "Cd", "Se", "Mg", "Te", "Cd", "Te", "Mg", "Se", "Cd", "Se", "Cd", "Te", "Mg", "Te", "Cd", "Se", "Cd", "Te", "Cd", "Se", "Mg", "Te", "Mg", "Se"], "positions_A": [[0.0, 0.0, 1.107], [0.0, 1.566, 3.322], [2.215, 3.133, 3.322], [2.215, 4.7, 1.107], [0.0, 0.0, 5.537], [0.0, 1.566, 7.752], [2.215, 3.133, 7.752], [2.215, 4.7, 5.537], [0.0, 6.266, 1.107], [0.0, 7.832, 3.322], [2.215, 9.399, 3.322], [2.215, 10.966, 1.107], [0.0, 6.266, 5.537], [0.0, 7.832, 7.752], [2.215, 9.399, 7.752], [2.215, 10.966, 5.537], [4.431, 0.0, 1.107], [4.431, 1.566, 3.322], [6.646, 3.133, 3.322], [6.646, 4.7, 1.107], [4.431, 0.0, 5.537], [4.431, 1.566, 7.752], [6.646, 3.133, 7.752], [6.646, 4.7, 5.537], [4.431, 6.266, 1.107], [4.431, 7.832, 3.322], [6.646, 9.399, 3.322], [6.646, 10.966, 1.107], [4.431, 6.266, 5.537], [4.431, 7.832, 7.752], [6.646, 9.399, 7.752], [6.646, 10.966, 5.537]]}, "structure_after_relaxing": {"cell_A": [[8.861, 0.0, 0.0], [0.0, 12.532, 0.0], [0.0, 0.0, 8.847]], "symbols": ["Cd", "Se", "Cd", "Te", "Mg", "Se", "Mg", "Te", "Cd", "Se", "Mg", "Te", "Cd", "Te", "Mg", "Se", "Cd", "Se", "Cd", "Te", "Mg", "Te", "Cd", "Se", "Cd", "Te", "Cd", "Se", "Mg", "Te", "Mg", "Se"], "positions_A": [[-0.067, 0.081, 1.107], [-0.027, 1.452, 3.4], [2.214, 2.917, 3.342], [2.184, 4.596, 1.091], [-0.025, -0.023, 5.527], [-0.02, 1.467, 7.658], [2.064, 2.944, 7.716], [2.217, 4.65, 5.548], [0.036, 6.408, 1.204], [0.002, 7.939, 3.375], [2.078, 9.437, 3.485], [2.198, 10.946, 1.148], [-0.075, 6.283, 5.461], [-0.03, 7.974, 7.712], [2.238, 9.547, 7.589], [2.17, 11.062, 5.495], [4.522, 0.001, 1.189], [4.468, 1.466, 3.398], [6.66, 2.999, 3.419], [6.691, 4.658, 1.149], [4.429, -0.146, 5.395], [4.431, 1.49, 7.656], [6.736, 3.113, 7.651], [6.669, 4.67, 5.496], [4.416, 6.307, 1.091], [4.408, 7.902, 3.399], [6.714, 9.515, 3.332], [6.684, 10.991, 1.098], [4.57, 6.132, 5.53], [4.478, 7.928, 7.648], [6.637, 9.669, 7.716], [6.67, 11.073, 5.53]]}}, "second_layer": {"material": "In0.375Ga0.625Sb", "cell": "one special quasirandom structure of 32 atoms", "unstrained_a_by_Vegards_law_A": 6.266, "mean_strain_in_plane_percent": 0.0, "strain_along_growth_axis_percent": -0.05, "mean_tensile_stress_in_plane_GPa": -0.1, "mean_bond_lengths_A": {"Ga–Sb": 2.665, "In–Sb": 2.798}, "band_gap_eV": {"HSE06": 0.484, "HSE06 with spin–orbit coupling": 0.26}, "HSE06_valleys_above_conduction_edge_eV": {"Γ": [0.0], "L": [0.47, 0.47, 0.48, 0.47], "Δ": [1.01, 1.01, 0.91], "X": [1.08, 1.08, 0.97]}, "splitting_of_top_two_valence_bands_from_its_parents_under_this_strain_eV": 0.0, "small_cells_own_highest_level_above_the_valence_edge_eV": 0.017, "structure_before_relaxing": {"cell_A": [[8.861, 0.0, 0.0], [0.0, 12.532, 0.0], [0.0, 0.0, 8.861]], "symbols": ["In", "Sb", "In", "Sb", "Ga", "Sb", "In", "Sb", "In", "Sb", "Ga", "Sb", "In", "Sb", "Ga", "Sb", "Ga", "Sb", "Ga", "Sb", "Ga", "Sb", "Ga", "Sb", "In", "Sb", "Ga", "Sb", "Ga", "Sb", "Ga", "Sb"], "positions_A": [[0.0, 0.0, 1.108], [0.0, 1.566, 3.323], [2.215, 3.133, 3.323], [2.215, 4.7, 1.108], [0.0, 0.0, 5.538], [0.0, 1.566, 7.754], [2.215, 3.133, 7.754], [2.215, 4.7, 5.538], [0.0, 6.266, 1.108], [0.0, 7.832, 3.323], [2.215, 9.399, 3.323], [2.215, 10.966, 1.108], [0.0, 6.266, 5.538], [0.0, 7.832, 7.754], [2.215, 9.399, 7.754], [2.215, 10.966, 5.538], [4.431, 0.0, 1.108], [4.431, 1.566, 3.323], [6.646, 3.133, 3.323], [6.646, 4.7, 1.108], [4.431, 0.0, 5.538], [4.431, 1.566, 7.754], [6.646, 3.133, 7.754], [6.646, 4.7, 5.538], [4.431, 6.266, 1.108], [4.431, 7.832, 3.323], [6.646, 9.399, 3.323], [6.646, 10.966, 1.108], [4.431, 6.266, 5.538], [4.431, 7.832, 7.754], [6.646, 9.399, 7.754], [6.646, 10.966, 5.538]]}, "structure_after_relaxing": {"cell_A": [[8.861, 0.0, 0.0], [0.0, 12.532, 0.0], [0.0, 0.0, 8.857]], "symbols": ["In", "Sb", "In", "Sb", "Ga", "Sb", "In", "Sb", "In", "Sb", "Ga", "Sb", "In", "Sb", "Ga", "Sb", "Ga", "Sb", "Ga", "Sb", "Ga", "Sb", "Ga", "Sb", "In", "Sb", "Ga", "Sb", "Ga", "Sb", "Ga", "Sb"], "positions_A": [[-0.023, -0.04, 1.107], [-0.089, 1.545, 3.426], [2.247, 3.084, 3.361], [2.213, 4.703, 1.107], [-0.032, -0.044, 5.536], [-0.089, 1.545, 7.645], [2.247, 3.084, 7.711], [2.318, 4.818, 5.536], [-0.051, 6.309, 1.107], [-0.01, 8.017, 3.321], [2.25, 9.453, 3.353], [2.318, 10.917, 1.107], [-0.044, 6.312, 5.536], [-0.01, 8.017, 7.75], [2.25, 9.453, 7.719], [2.216, 11.015, 5.536], [4.467, -0.056, 1.107], [4.514, 1.436, 3.322], [6.606, 3.074, 3.357], [6.64, 4.524, 1.107], [4.461, -0.051, 5.536], [4.514, 1.436, 7.749], [6.606, 3.074, 7.715], [6.54, 4.641, 5.536], [4.475, 6.313, 1.107], [4.448, 7.912, 3.419], [6.618, 9.447, 3.353], [6.553, 10.868, 1.107], [4.473, 6.321, 5.536], [4.448, 7.912, 7.652], [6.618, 9.446, 7.719], [6.646, 10.966, 5.536]]}}, "superlattice_before_relaxing": {"cell_A": [[8.861, 0.0, 0.0], [0.0, 12.532, 0.0], [0.0, 0.0, 35.409]], "symbols": ["Cd", "Se", "Cd", "Te", "Mg", "Se", "Mg", "Te", "Cd", "Se", "Mg", "Te", "Cd", "Te", "Mg", "Se", "Cd", "Se", "Cd", "Te", "Mg", "Te", "Cd", "Se", "Cd", "Te", "Cd", "Se", "Mg", "Te", "Mg", "Se", "Cd", "Se", "Cd", "Te", "Mg", "Se", "Mg", "Te", "Cd", "Se", "Mg", "Te", "Cd", "Te", "Mg", "Se", "Cd", "Se", "Cd", "Te", "Mg", "Te", "Cd", "Se", "Cd", "Te", "Cd", "Se", "Mg", "Te", "Mg", "Se", "In", "Sb", "In", "Sb", "Ga", "Sb", "In", "Sb", "In", "Sb", "Ga", "Sb", "In", "Sb", "Ga", "Sb", "Ga", "Sb", "Ga", "Sb", "Ga", "Sb", "Ga", "Sb", "In", "Sb", "Ga", "Sb", "Ga", "Sb", "Ga", "Sb", "In", "Sb", "In", "Sb", "Ga", "Sb", "In", "Sb", "In", "Sb", "Ga", "Sb", "In", "Sb", "Ga", "Sb", "Ga", "Sb", "Ga", "Sb", "Ga", "Sb", "Ga", "Sb", "In", "Sb", "Ga", "Sb", "Ga", "Sb", "Ga", "Sb"], "positions_A": [[8.795, 0.081, 1.107], [8.834, 1.452, 3.4], [2.214, 2.917, 3.342], [2.184, 4.596, 1.091], [8.836, 12.509, 5.527], [8.841, 1.467, 7.658], [2.064, 2.944, 7.716], [2.217, 4.65, 5.548], [0.036, 6.408, 1.204], [0.002, 7.939, 3.375], [2.078, 9.437, 3.485], [2.198, 10.946, 1.148], [8.786, 6.283, 5.461], [8.831, 7.974, 7.712], [2.238, 9.547, 7.589], [2.17, 11.062, 5.495], [4.522, 0.001, 1.189], [4.468, 1.466, 3.398], [6.66, 2.999, 3.419], [6.691, 4.658, 1.149], [4.429, 12.386, 5.395], [4.431, 1.49, 7.656], [6.736, 3.113, 7.651], [6.669, 4.67, 5.496], [4.416, 6.307, 1.091], [4.408, 7.902, 3.399], [6.714, 9.515, 3.332], [6.684, 10.991, 1.098], [4.57, 6.132, 5.53], [4.478, 7.928, 7.648], [6.637, 9.669, 7.716], [6.67, 11.073, 5.53], [8.795, 0.081, 9.954], [8.834, 1.452, 12.247], [2.214, 2.917, 12.189], [2.184, 4.596, 9.938], [8.836, 12.509, 14.374], [8.841, 1.467, 16.505], [2.064, 2.944, 16.563], [2.217, 4.65, 14.396], [0.036, 6.408, 10.051], [0.002, 7.939, 12.222], [2.078, 9.437, 12.332], [2.198, 10.946, 9.995], [8.786, 6.283, 14.309], [8.831, 7.974, 16.56], [2.238, 9.547, 16.436], [2.17, 11.062, 14.342], [4.522, 0.001, 10.036], [4.468, 1.466, 12.245], [6.66, 2.999, 12.266], [6.691, 4.658, 9.996], [4.429, 12.386, 14.242], [4.431, 1.49, 16.503], [6.736, 3.113, 16.499], [6.669, 4.67, 14.343], [4.416, 6.307, 9.938], [4.408, 7.902, 12.246], [6.714, 9.515, 12.179], [6.684, 10.991, 9.945], [4.57, 6.132, 14.377], [4.478, 7.928, 16.495], [6.637, 9.669, 16.563], [6.67, 11.073, 14.377], [8.838, 12.492, 18.801], [8.772, 1.545, 21.121], [2.247, 3.084, 21.055], [2.213, 4.703, 18.802], [8.829, 12.488, 23.23], [8.772, 1.545, 25.34], [2.247, 3.084, 25.405], [2.318, 4.818, 23.23], [8.811, 6.309, 18.802], [8.852, 8.017, 21.016], [2.25, 9.453, 21.047], [2.318, 10.917, 18.801], [8.818, 6.312, 23.23], [8.852, 8.017, 25.445], [2.25, 9.453, 25.413], [2.216, 11.015, 23.23], [4.467, 12.476, 18.801], [4.514, 1.436, 21.017], [6.606, 3.074, 21.051], [6.64, 4.524, 18.802], [4.461, 12.481, 23.23], [4.514, 1.436, 25.443], [6.606, 3.074, 25.409], [6.54, 4.641, 23.23], [4.475, 6.313, 18.802], [4.448, 7.912, 21.114], [6.618, 9.447, 21.047], [6.553, 10.868, 18.801], [4.473, 6.321, 23.23], [4.448, 7.912, 25.347], [6.618, 9.446, 25.413], [6.646, 10.966, 23.23], [8.838, 12.492, 27.659], [8.772, 1.545, 29.978], [2.247, 3.084, 29.912], [2.213, 4.703, 27.659], [8.829, 12.488, 32.087], [8.772, 1.545, 34.197], [2.247, 3.084, 34.262], [2.318, 4.818, 32.087], [8.811, 6.309, 27.659], [8.852, 8.017, 29.873], [2.25, 9.453, 29.904], [2.318, 10.917, 27.659], [8.818, 6.312, 32.087], [8.852, 8.017, 34.302], [2.25, 9.453, 34.27], [2.216, 11.015, 32.087], [4.467, 12.476, 27.659], [4.514, 1.436, 29.874], [6.606, 3.074, 29.908], [6.64, 4.524, 27.659], [4.461, 12.481, 32.087], [4.514, 1.436, 34.301], [6.606, 3.074, 34.266], [6.54, 4.641, 32.087], [4.475, 6.313, 27.659], [4.448, 7.912, 29.971], [6.618, 9.447, 29.904], [6.553, 10.868, 27.659], [4.473, 6.321, 32.087], [4.448, 7.912, 34.204], [6.618, 9.446, 34.27], [6.646, 10.966, 32.087]]}, "superlattice_after_relaxing": {"cell_A": [[8.861, 0.0, 0.0], [0.0, 12.532, 0.0], [0.0, 0.0, 35.409]], "symbols": ["Cd", "Se", "Cd", "Te", "Mg", "Se", "Mg", "Te", "Cd", "Se", "Mg", "Te", "Cd", "Te", "Mg", "Se", "Cd", "Se", "Cd", "Te", "Mg", "Te", "Cd", "Se", "Cd", "Te", "Cd", "Se", "Mg", "Te", "Mg", "Se", "Cd", "Se", "Cd", "Te", "Mg", "Se", "Mg", "Te", "Cd", "Se", "Mg", "Te", "Cd", "Te", "Mg", "Se", "Cd", "Se", "Cd", "Te", "Mg", "Te", "Cd", "Se", "Cd", "Te", "Cd", "Se", "Mg", "Te", "Mg", "Se", "In", "Sb", "In", "Sb", "Ga", "Sb", "In", "Sb", "In", "Sb", "Ga", "Sb", "In", "Sb", "Ga", "Sb", "Ga", "Sb", "Ga", "Sb", "Ga", "Sb", "Ga", "Sb", "In", "Sb", "Ga", "Sb", "Ga", "Sb", "Ga", "Sb", "In", "Sb", "In", "Sb", "Ga", "Sb", "In", "Sb", "In", "Sb", "Ga", "Sb", "In", "Sb", "Ga", "Sb", "Ga", "Sb", "Ga", "Sb", "Ga", "Sb", "Ga", "Sb", "In", "Sb", "Ga", "Sb", "Ga", "Sb", "Ga", "Sb"], "positions_A": [[8.757, -0.023, 1.076], [8.821, 1.285, 3.423], [2.212, 2.717, 3.372], [2.195, 4.585, 1.249], [8.853, 12.358, 5.54], [8.853, 1.33, 7.651], [2.069, 2.817, 7.708], [2.228, 4.507, 5.544], [-0.012, 6.36, 1.154], [0.005, 7.809, 3.404], [2.093, 9.289, 3.449], [2.212, 10.85, 1.104], [8.788, 6.132, 5.47], [8.828, 7.84, 7.705], [2.23, 9.412, 7.551], [2.181, 10.918, 5.456], [4.539, -0.054, 1.071], [4.473, 1.29, 3.382], [6.652, 2.846, 3.345], [6.658, 4.53, 1.046], [4.438, 12.24, 5.399], [4.422, 1.343, 7.655], [6.731, 2.965, 7.609], [6.665, 4.517, 5.438], [4.437, 6.294, 1.029], [4.417, 7.767, 3.431], [6.715, 9.369, 3.338], [6.653, 10.825, 1.065], [4.579, 5.994, 5.542], [4.474, 7.796, 7.647], [6.637, 9.532, 7.694], [6.678, 10.943, 5.526], [8.798, -0.07, 9.937], [8.832, 1.3, 12.229], [2.212, 2.754, 12.141], [2.184, 4.461, 9.918], [8.859, 12.372, 14.357], [8.846, 1.349, 16.488], [2.077, 2.828, 16.552], [2.232, 4.475, 14.347], [0.027, 6.264, 10.034], [0.013, 7.794, 12.21], [2.093, 9.293, 12.316], [2.197, 10.786, 9.972], [8.791, 6.091, 14.265], [8.844, 7.868, 16.468], [2.251, 9.478, 16.451], [2.181, 10.927, 14.318], [4.512, -0.143, 10.043], [4.465, 1.31, 12.268], [6.656, 2.852, 12.261], [6.688, 4.502, 9.974], [4.427, 12.257, 14.284], [4.425, 1.323, 16.611], [6.721, 3.029, 16.641], [6.668, 4.484, 14.37], [4.42, 6.168, 9.932], [4.417, 7.75, 12.254], [6.72, 9.366, 12.123], [6.678, 10.852, 9.907], [4.58, 5.947, 14.352], [4.451, 7.774, 16.448], [6.612, 9.493, 16.385], [6.675, 10.967, 14.288], [8.843, 12.556, 18.877], [8.786, 1.722, 21.118], [2.248, 3.294, 21.02], [2.197, 4.683, 18.618], [8.829, 12.633, 23.213], [8.769, 1.69, 25.333], [2.246, 3.23, 25.408], [2.319, 4.976, 23.237], [8.875, 6.357, 18.907], [8.865, 8.176, 21.019], [2.246, 9.624, 21.088], [2.318, 10.999, 18.827], [8.814, 6.465, 23.233], [8.851, 8.169, 25.453], [2.248, 9.606, 25.441], [2.218, 11.164, 23.268], [4.459, 12.522, 18.966], [4.503, 1.618, 21.06], [6.611, 3.23, 21.121], [6.665, 4.655, 18.893], [4.463, 12.629, 23.241], [4.516, 1.586, 25.45], [6.607, 3.223, 25.437], [6.538, 4.799, 23.28], [4.421, 6.315, 18.913], [4.435, 8.065, 21.113], [6.62, 9.604, 21.034], [6.552, 10.963, 18.775], [4.473, 6.483, 23.241], [4.449, 8.071, 25.363], [6.62, 9.607, 25.44], [6.644, 11.103, 23.238], [8.839, 12.653, 27.666], [8.777, 1.693, 29.998], [2.25, 3.249, 29.963], [2.206, 4.839, 27.68], [8.824, 12.634, 32.111], [8.752, 1.626, 34.256], [2.223, 3.163, 34.218], [2.316, 5.006, 32.137], [8.811, 6.461, 27.67], [8.855, 8.173, 29.885], [2.251, 9.608, 29.914], [2.315, 11.074, 27.677], [8.809, 6.494, 32.116], [8.844, 8.089, 34.401], [2.223, 9.498, 34.184], [2.215, 11.162, 32.093], [4.464, 12.63, 27.659], [4.509, 1.585, 29.868], [6.607, 3.215, 29.909], [6.643, 4.675, 27.675], [4.464, 12.632, 32.072], [4.527, 1.589, 34.249], [6.624, 3.173, 34.125], [6.545, 4.824, 32.049], [4.469, 6.449, 27.662], [4.443, 8.061, 29.969], [6.615, 9.594, 29.938], [6.554, 11.029, 27.691], [4.483, 6.514, 32.115], [4.45, 8.026, 34.279], [6.638, 9.551, 34.312], [6.644, 11.104, 32.135]]}, "run_times": ["r²SCAN+rVV10 relaxation of a strained layer in VASP, 2 runs (32 atoms): 2,238 to 5,757 s each on 16 vCPUs (Intel Xeon).", "r²SCAN and HSE06 levels of a strained layer in VASP, 2 runs (32 atoms): 1,440 to 2,596 s each on 16 vCPUs (Intel Xeon).", "r²SCAN levels of a strained layer, without and with spin–orbit coupling, in VASP, 2 runs (32 atoms): 1,214 to 1,362 s each on 16 vCPUs (AMD EPYC).", "r²SCAN relaxation of the superlattice in VASP (128 atoms): 3,858 s on 60 vCPUs (Intel Xeon)."]}